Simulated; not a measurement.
{"formula": "Zr3Zn5", "space_group": "Amm2", "property": "Bader charges", "method": {"name": "r²SCAN, with Bader's analysis of the density", "program": "our DFT code", "known_error": "In our tests on over 100 crystals, our DFT code's and VASP's mean charges of an element differed by 0.01 e in the median, and by about 0.3 e at most, in perchlorates, where our DFT code's match a calculation with all the electrons."}, "notes": ["Sites are numbered by element in the order of the structure's list, and are given only where an element's atoms differ by 0.05 e or more.", "A Bader charge is not an oxidation state: in a salt it's usually smaller, and in an alloy it also counts how the atoms share the space.", "Our own script averages the atoms' charges, and gives any maximum of the density on a bond between two like atoms of a non-metal or metalloid to those atoms.", "Electrons between the atoms, as in an electride, count as an atom's unless the density has a maximum there."], "structure": {"cell": {"a": 4.309, "b": 11.18, "c": 5.805}, "sites": [["Zr", "2a", 0, 0, 0], ["Zr", "4e", 0.5, 0.1393, 0.2929], ["Zn", "2a", 0, 0, 0.4926], ["Zn", "4d", 0, 0.2299, 0.5929], ["Zn", "4e", 0.5, 0.1138, 0.7708]], "relaxed_in": "r²SCAN", "starting_structure": "a calculated one from the Alexandria database"}, "values": {"mean_charges_e": {"Zr": 1.09, "Zn": -0.66}, "charges_of_unlike_sites_e": {"Zr1": 1.02, "Zr2": 1.13, "Zn1": -0.74, "Zn2": -0.58, "Zn3": -0.69}, "mean_basin_volumes_Å3": {"Zr": 16.7, "Zn": 17.9}}, "ground_state": {"method": "r²SCAN", "program": "our DFT code", "energy_above_hull_meV_per_atom": 116, "magnetic_order": "none"}, "notes_on_the_results": {"notes": ["The remaining notes are on the crystal's structure and ground state.", "Another structure of this formula, one from Alexandria in space group Cmcm, lies 71 meV per atom below the crystal."]}, "run_times": {"this_property": ["Our DFT code, r²SCAN single point with Bader charges (8 atoms, 576 k-points): 80 s on 4 vCPUs (Intel Xeon)."]}}